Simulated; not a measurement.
{"material": "amorphous Al₄₁Ta₃₂La₂₇ oxide", "family": "amorphous high-κ oxides", "design": {"base": "Al", "second": "Ta", "second_percent": 32, "third": "La", "third_percent": 27, "fourth": null, "fourth_percent": 0, "nitrogen": 0}, "nominal_atomic_percent": {"Al": 14.54, "La": 9.57, "O": 64.54, "Ta": 11.35}, "method": "One cell of this glass, which learned potentials quenched from the melt and DFT then relaxed. One cell's values scatter about the glass's. Springs kept the hot anions from pairing. So fast a quench leaves more disorder than a real glass has, and the composition may really crystallise or unmix. VASP then calculated the cells in r²SCAN+rVV10 at one k-point, without spin. A cell counts as relaxed if no force is over 0.15 eV/Å. A learned potential proposes how the ions follow a strain or a field, and directions in which it slides are pinned. That can leave one cell's modulus a fifth too high. The moduli are Voigt's averages, an upper bound. Neighbours are counted within 1.32 times the cation's usual distance to its three nearest anions, and their means are over the cations. The mean bond length averages each kind of bond's median. The formation energy is from the elements' crystals and molecules, whose runs had their own cutoff and k-meshes, with no correction. The electrons' responses are plain r²SCAN's. The spectrum is of independent electrons on a finer mesh, with the empty bands raised by HSE06's shift. Tauc's line is fitted where α is 30,000 to 200,000 per cm, and no gap is given where it ends well below the cells' lowest transitions. The index is at 633 nm, from ε∞ in a finite field, with that spectrum's dispersion.", "check_against_measurements": {"summary": "Against measurements on dense films and bulk glasses of oxides and oxynitrides, this method's mean error, and its root-mean-square error in a change, were: density 1% low and 5% (45 cases); Young's modulus 18% low and 21% (29 cases); index 1% high and 3% (34 cases); dielectric constant κ 3% low and 37% (76 cases); Tauc gap 13% low and 23% (31 cases, and 1 with no value). Over amorphous materials of all sorts, they were 1% high and 2% for 50 bond lengths, and 1% high and 13% for 53 coordination numbers. No formation energy or thermal conductivity was compared.", "properties": {"density": {"bar": "met", "least_change_taken_as_resolved": "12%"}, "Young's modulus": {"bar": "missed, with an error in a change of 21% (23% among films), against a bar of 11% and 64% for predicting no change", "least_change_taken_as_resolved": "26%"}, "refractive index": {"bar": "missed, with an error in a change of 4.1% among films, against a bar of 3.5% and 19% for predicting no change", "least_change_taken_as_resolved": "7%"}, "dielectric constant κ": {"bar": "missed, with an error in a change of 37% (45% among films), against a bar of 15% and 90% for predicting no change", "least_change_taken_as_resolved": "57%"}, "Tauc gap": {"bar": "missed, with an error in a change of 23%, against a bar of 9% and 39% for predicting no change", "least_change_taken_as_resolved": "26%"}, "mean bond length": {"bar": "missed, with an error in a change of 2.7% among films, against a bar of 2% and 22% for predicting no change", "least_change_taken_as_resolved": "4%"}, "mean coordination number": {"bar": "missed, with an error in a change of 13% (15% among films), against a bar of 10% and 69% for predicting no change", "least_change_taken_as_resolved": "17%"}}}, "atoms_in_the_cell": {"Al": 15, "La": 9, "O": 66, "Ta": 12}, "density_g_per_cm3": 5.632, "youngs_modulus_gpa": 84.239, "mean_coordination": 5.417, "mean_bond_length_angstrom": 2.086, "formation_energy_ev_per_atom": -3.296, "static_dielectric_constant": 13.965, "refractive_index": 1.887, "tauc_gap_ev": 5.2, "bulk_modulus_gpa": 71.657, "shear_modulus_gpa": 32.298, "electronic_dielectric_constant": 3.46, "hse06_gap_between_levels_at_gamma_ev": 5.543, "failures": [], "structure_from_the_learned_potential": {"cubic_cell_side_angstrom": 11.358, "positions_angstrom": {"Al": [[0.425, 0.52, 7.163], [6.759, 7.457, 1.899], [5.762, 1.035, 5.671], [3.281, 9.002, 4.49], [10.666, 3.272, 8.042], [2.33, 6.991, 8.626], [9.501, 6.856, 2.484], [10.755, 4.096, 2.539], [6.152, 4.691, 1.214], [3.31, 11.119, 6.83], [7.821, 7.531, 4.975], [7.425, 9.705, 6.556], [1.234, 7.627, 3.01], [5.985, 10.252, 0.325], [7.236, 9.158, 9.115]], "La": [[7.155, 4.28, 7.204], [6.736, 10.411, 3.391], [5.114, 2.034, 2.204], [1.318, 2.265, 4.659], [9.314, 0.302, 9.642], [4.623, 1.894, 9.308], [10.127, 8.053, 7.894], [10.732, 9.281, 0.77], [10.791, 9.724, 4.702]], "O": [[4.166, 4.632, 4.807], [2.762, 10.732, 8.462], [0.366, 0.484, 8.957], [6.863, 6.189, 0.685], [11.277, 5.145, 1.179], [1.115, 8.258, 8.454], [5.373, 7.056, 2.877], [7.686, 5.022, 9.331], [6.379, 8.482, 5.323], [6.736, 2.338, 8.957], [8.332, 1.597, 11.314], [3.816, 7.808, 8.199], [1.998, 0.183, 1.723], [9.574, 5.35, 3.295], [3.83, 9.609, 2.92], [4.268, 9.904, 0.088], [9.196, 7.325, 0.828], [8.269, 6.042, 5.738], [0.28, 2.434, 2.046], [1.596, 9.997, 10.971], [8.77, 4.418, 0.158], [4.732, 3.823, 7.978], [11.011, 0.634, 3.87], [1.833, 0.375, 6.082], [6.696, 9.047, 1.34], [3.863, 7.374, 4.978], [11.131, 2.082, 6.817], [10.328, 4.768, 7.153], [8.8, 8.832, 5.724], [5.109, 0.681, 4.081], [7.023, 11.181, 5.789], [10.583, 9.556, 9.809], [4.522, 4.76, 1.919], [6.875, 10.416, 10.217], [3.885, 9.684, 5.984], [11.151, 10.214, 7.018], [6.833, 3.935, 2.716], [1.906, 6.253, 10.169], [2.25, 6.232, 3.044], [10.522, 0.264, 0.704], [3.634, 1.681, 0.202], [1.678, 8.473, 1.524], [4.632, 0.908, 7.029], [2.862, 2.649, 2.738], [8.001, 1.139, 3.386], [2.375, 5.75, 7.384], [9.407, 2.882, 2.629], [8.436, 9.947, 8.062], [8.922, 3.597, 5.331], [8.006, 7.539, 3.217], [9.269, 2.672, 8.968], [6.191, 8.914, 7.72], [0.328, 3.834, 9.351], [6.525, 2.632, 5.337], [6.123, 3.411, 0.02], [10.867, 7.862, 2.88], [5.417, 6.059, 6.747], [6.052, 0.205, 1.446], [2.529, 3.133, 6.437], [9.354, 10.413, 2.677], [0.122, 4.255, 4.283], [10.387, 6.18, 10.015], [1.57, 8.814, 4.267], [1.842, 3.675, 0.104], [10.837, 7.015, 5.619], [8.063, 7.698, 9.589]], "Ta": [[7.846, 3.108, 10.399], [3.603, 4.557, 6.686], [9.911, 0.917, 2.374], [1.141, 10.067, 9.206], [4.875, 7.843, 6.668], [7.896, 2.959, 3.932], [2.876, 9.941, 1.3], [2.041, 2.146, 1.186], [0.642, 5.014, 10.74], [4.032, 5.862, 3.383], [10.172, 5.311, 5.36], [8.61, 6.161, 10.666]]}}, "structure_relaxed_by_dft": {"cubic_cell_side_angstrom": 11.291, "positions_angstrom": {"Al": [[0.423, 0.56, 7.157], [6.698, 7.391, 1.882], [5.726, 1.066, 5.639], [3.28, 8.952, 4.411], [10.618, 3.295, 8.069], [2.362, 6.944, 8.572], [9.45, 6.876, 2.463], [10.677, 4.128, 2.492], [6.017, 4.707, 1.236], [3.27, 11.048, 6.751], [7.796, 7.539, 4.914], [7.392, 9.683, 6.487], [1.186, 7.599, 3.017], [5.922, 10.153, 0.291], [7.215, 9.033, 9.031]], "La": [[7.236, 4.353, 7.158], [6.681, 10.376, 3.333], [5.017, 2.031, 2.196], [1.285, 2.236, 4.61], [9.192, 0.273, 9.613], [4.674, 1.718, 9.294], [10.07, 7.926, 7.774], [10.718, 9.245, 0.742], [10.748, 9.855, 4.627]], "O": [[4.133, 4.537, 4.773], [2.689, 10.692, 8.364], [0.303, 0.487, 8.938], [6.791, 6.149, 0.642], [11.261, 5.253, 1.22], [1.105, 8.155, 8.324], [5.355, 6.898, 2.862], [7.614, 4.818, 9.417], [6.348, 8.464, 5.274], [6.886, 1.849, 9.307], [8.517, 1.689, 0.394], [3.816, 7.802, 8.152], [1.928, 0.104, 1.684], [9.535, 5.394, 3.315], [3.856, 9.525, 2.843], [4.238, 9.788, 11.252], [9.105, 7.317, 0.808], [8.264, 6.113, 5.768], [0.135, 2.467, 1.812], [1.597, 9.858, 10.84], [8.837, 4.416, 0.277], [4.901, 3.666, 7.931], [10.826, 0.745, 3.724], [1.78, 0.364, 5.994], [6.579, 8.98, 1.355], [3.83, 7.319, 4.926], [11.071, 2.127, 6.811], [10.16, 4.781, 7.195], [8.778, 8.864, 5.598], [5.017, 0.703, 4.076], [7.013, 11.172, 5.731], [10.484, 9.442, 9.718], [4.365, 4.686, 1.861], [6.951, 10.256, 10.2], [3.868, 9.623, 5.914], [11.114, 10.168, 6.999], [6.71, 4.022, 2.761], [1.963, 6.303, 10.164], [2.16, 6.179, 3.101], [10.536, 0.235, 0.556], [3.538, 1.608, 0.131], [1.677, 8.366, 1.505], [4.613, 0.864, 6.992], [2.734, 2.552, 2.673], [7.779, 1.233, 3.245], [2.492, 5.618, 7.432], [9.343, 2.951, 2.735], [8.405, 9.853, 7.989], [8.834, 3.641, 5.341], [7.943, 7.513, 3.173], [9.284, 2.655, 9.065], [6.15, 8.896, 7.648], [0.424, 3.891, 9.287], [6.466, 2.671, 5.391], [6.135, 3.364, 0.116], [10.765, 7.924, 2.891], [5.403, 6.002, 6.692], [5.931, 0.216, 1.357], [2.585, 3.031, 6.417], [9.199, 10.448, 2.506], [0.137, 4.23, 4.251], [10.348, 6.159, 9.963], [1.562, 8.835, 4.214], [1.875, 3.702, 0.135], [10.852, 6.957, 5.602], [7.988, 7.515, 9.399]], "Ta": [[7.875, 3.042, 10.525], [3.702, 4.427, 6.692], [9.717, 1.008, 2.12], [1.069, 9.967, 9.087], [4.846, 7.805, 6.601], [7.791, 3.002, 3.916], [2.865, 9.834, 1.221], [1.931, 2.073, 1.095], [0.702, 5.055, 10.71], [3.95, 5.778, 3.373], [10.144, 5.269, 5.338], [8.571, 6.101, 10.628]]}}, "run_times": ["melt and quench on the learned potential PET-MAD-S 1.6 (with VASP's single points, to correct its pressure), 6 runs (96 to 102 atoms): 5,962 to 8,326 s each on 4 vCPUs (AMD EPYC).", "r²SCAN+rVV10 relaxation in VASP, 6 runs (96 to 102 atoms): 887 to 4,348 s each on 16 vCPUs (AMD EPYC, Intel Xeon).", "r²SCAN response to a field in VASP, 4 runs (101 to 102 atoms): 1,595 to 3,829 s each on 16 vCPUs (AMD EPYC, Intel Xeon).", "r²SCAN+rVV10 force constants in VASP, 4 runs (101 to 102 atoms): 708 to 1,120 s each on 16 vCPUs (AMD EPYC, Intel Xeon).", "r²SCAN+rVV10 elastic constants in VASP, 5 runs (96 to 102 atoms): 1,225 to 3,879 s each on 16 vCPUs (AMD EPYC).", "HSE06 levels in VASP, 4 runs (101 to 102 atoms): 298 to 463 s each on 16 vCPUs (AMD EPYC, Intel Xeon).", "r²SCAN optical spectrum in VASP, 4 runs (101 to 102 atoms): 923 to 1,079 s each on 16 vCPUs (AMD EPYC).", "r²SCAN+rVV10 elastic constants in VASP, with no result: 2,483 s on 16 vCPUs (AMD EPYC)."]}